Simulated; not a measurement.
{"material": "amorphous P₀.₈Al₀.₂O₁.₆₇N₀.₄₂ on GaN", "family": "amorphous insulators on GaN and silicon carbide", "design": {"channel": "GaN", "host": "P", "guest": "Al", "share": 0.2, "nitrogen": 0.2}, "what": "one periodic stack of amorphous P₀.₈Al₀.₂O₁.₆₇N₀.₄₂ and GaN(0001), with two interfaces", "formula": "Al8Ga120H18N138O74P32", "method": "Quenched from the melt with the learned potential PET-MAD, and partly relaxed in r²SCAN with the channel's inner planes held. The barriers use this stack's line-up, HSE06 edges for the channel, and dielectric-dependent PBE0 edges for the vibrating glass. The channel is two mirrored halves, whose backs are capped with hydrogen and face each other across a gap.", "check_against_measurements": {"summary": "Barriers for holes were compared with 18 photoemission values from three groups, mostly of simple oxides on GaN. A change of insulator within one group's values was 0.63 eV off, against 1.03 eV for predicting no change, but among the metal oxides alone it was hardly better than predicting no change. Barriers for electrons failed the same check (1.6 eV off, no better than no change), and oxynitrides, the interface's own dipole and the other properties are unchecked.", "properties": {"barrier for holes": {"bar": "missed, with an error in a change of 0.63 eV, where 0.5 was allowed and predicting no change gives 1.03", "least_change_taken_as_resolved": "0.65 eV"}}, "failed": {"barrier for electrons": "an error in a change of 1.63 eV, against a bar of 0.50 and 1.60 for predicting no change"}}, "known_limit": "Against 12 measured cases on GaN and SiC, ten of this method's conduction edges were within about 0.8 eV, as often high as low. MgO's was about 3 eV too low, and that of an oxide of Al and Ti 1.5 eV too high. So a change in the barrier for electrons between insulators was no better than predicting none.", "caveats": ["By our own rule, a cell is partly crystallised if its cations' strongest Bragg peak is over half a perfect crystal's. Glassy ones have 0.15 to 0.4 of it, and some lie between.", "The hybrid's gaps of these glasses can miss those of real films by about 2 eV either way. Silica's is 9.9 eV against a measured 8.9 (Afanas'ev and Stesmans, 2000), and MgO's barriers on GaN are 2.3 eV for holes and 0.1 for electrons, against a measured 1.2 and 2.8 (Supardan and colleagues, 2019)."], "quench_ps": 13.8, "partly_crystallised": false, "strongest_bragg_peak_of_the_cations": 0.295, "barriers_ev": {"electrons": null, "holes": null}, "r2scan_gap_at_one_k_point_ev": 0.024, "largest_force_left_ev_angstrom": 0.199, "structure_from_learned_potential": {"lattice_angstrom": [[9.567, 5.524, 0.0], [-9.567, 5.524, 0.0], [0.0, 0.0, 50.202]], "sites_fractional": [["Ga", 0.0013, 0.5031, 0.5621], ["Ga", 0.1585, 0.8545, 0.5586], ["Ga", 0.0113, 0.0091, 0.5597], ["Ga", 0.175, 0.3394, 0.5551], ["Ga", 0.3247, 0.6666, 0.5582], ["Ga", 0.3298, 0.1682, 0.5609], ["Ga", 0.4972, 0.5111, 0.5585], ["Ga", 0.6736, 0.8379, 0.556], ["Ga", 0.5042, 0.0082, 0.5594], ["Ga", 0.6654, 0.3367, 0.5577], ["Ga", 0.8373, 0.6723, 0.5596], ["Ga", 0.8439, 0.1734, 0.5613], ["N", 0.1599, 0.6787, 0.5482], ["N", 0.3387, 0.0049, 0.5462], ["N", 0.1738, 0.1722, 0.544], ["N", 0.3352, 0.5098, 0.5432], ["N", 0.4992, 0.8365, 0.5482], ["N", 0.4982, 0.3414, 0.5469], ["N", 0.6698, 0.6675, 0.5457], ["N", 0.8358, 0.0055, 0.5458], ["N", 0.6709, 0.1702, 0.5464], ["N", 0.8348, 0.5031, 0.5477], ["N", 0.9887, 0.8329, 0.5436], ["N", 0.0046, 0.3418, 0.5466], ["Ga", 0.1643, 0.668, 0.5083], ["Ga", 0.3341, 0.001, 0.5075], ["Ga", 0.1677, 0.1663, 0.5065], ["Ga", 0.3339, 0.5009, 0.5058], ["Ga", 0.4993, 0.8338, 0.5077], ["Ga", 0.4983, 0.3338, 0.5079], ["Ga", 0.6676, 0.6657, 0.507], ["Ga", 0.8352, 0.002, 0.5074], ["Ga", 0.6677, 0.1667, 0.5076], ["Ga", 0.8342, 0.501, 0.508], ["Ga", 0.9983, 0.8332, 0.5063], ["Ga", 0.9997, 0.3343, 0.5077], ["N", 0.0, 0.5, 0.4944], ["N", 0.1667, 0.8333, 0.4944], ["N", 0.0, 0.0, 0.4944], ["N", 0.1667, 0.3333, 0.4944], ["N", 0.3333, 0.6667, 0.4944], ["N", 0.3333, 0.1667, 0.4944], ["N", 0.5, 0.5, 0.4944], ["N", 0.6667, 0.8333, 0.4944], ["N", 0.5, 0.0, 0.4944], ["N", 0.6667, 0.3333, 0.4944], ["N", 0.8333, 0.6667, 0.4944], ["N", 0.8333, 0.1667, 0.4944], ["Ga", 0.0, 0.5, 0.4554], ["Ga", 0.1667, 0.8333, 0.4554], ["Ga", 0.0, 0.0, 0.4554], ["Ga", 0.1667, 0.3333, 0.4554], ["Ga", 0.3333, 0.6667, 0.4554], ["Ga", 0.3333, 0.1667, 0.4554], ["Ga", 0.5, 0.5, 0.4554], ["Ga", 0.6667, 0.8333, 0.4554], ["Ga", 0.5, 0.0, 0.4554], ["Ga", 0.6667, 0.3333, 0.4554], ["Ga", 0.8333, 0.6667, 0.4554], ["Ga", 0.8333, 0.1667, 0.4554], ["N", 0.1667, 0.6667, 0.4427], ["N", 0.3333, 1.0, 0.4427], ["N", 0.1667, 0.1667, 0.4427], ["N", 0.3333, 0.5, 0.4427], ["N", 0.5, 0.8333, 0.4427], ["N", 0.5, 0.3333, 0.4427], ["N", 0.6667, 0.6667, 0.4427], ["N", 0.8333, 1.0, 0.4427], ["N", 0.6667, 0.1667, 0.4427], ["N", 0.8333, 0.5, 0.4427], ["N", 0.0, 0.8333, 0.4427], ["N", 1.0, 0.3333, 0.4427], ["Ga", 0.1667, 0.6667, 0.4037], ["Ga", 0.3333, 1.0, 0.4037], ["Ga", 0.1667, 0.1667, 0.4037], ["Ga", 0.3333, 0.5, 0.4037], ["Ga", 0.5, 0.8333, 0.4037], ["Ga", 0.5, 0.3333, 0.4037], ["Ga", 0.6667, 0.6667, 0.4037], ["Ga", 0.8333, 1.0, 0.4037], ["Ga", 0.6667, 0.1667, 0.4037], ["Ga", 0.8333, 0.5, 0.4037], ["Ga", 0.0, 0.8333, 0.4037], ["Ga", 1.0, 0.3333, 0.4037], ["N", 0.0, 0.5, 0.3909], ["N", 0.1667, 0.8333, 0.3909], ["N", 0.0, 0.0, 0.3909], ["N", 0.1667, 0.3333, 0.3909], ["N", 0.3333, 0.6667, 0.3909], ["N", 0.3333, 0.1667, 0.3909], ["N", 0.5, 0.5, 0.3909], ["N", 0.6667, 0.8333, 0.3909], ["N", 0.5, 0.0, 0.3909], ["N", 0.6667, 0.3333, 0.3909], ["N", 0.8333, 0.6667, 0.3909], ["N", 0.8333, 0.1667, 0.3909], ["Ga", 0.0, 0.5, 0.352], ["Ga", 0.1667, 0.8333, 0.352], ["Ga", 0.0, 0.0, 0.352], ["Ga", 0.1667, 0.3333, 0.352], ["Ga", 0.3333, 0.6667, 0.352], ["Ga", 0.3333, 0.1667, 0.352], ["Ga", 0.5, 0.5, 0.352], ["Ga", 0.6667, 0.8333, 0.352], ["Ga", 0.5, 0.0, 0.352], ["Ga", 0.6667, 0.3333, 0.352], ["Ga", 0.8333, 0.6667, 0.352], ["Ga", 0.8333, 0.1667, 0.352], ["N", 0.1667, 0.6667, 0.3392], ["N", 0.3333, 1.0, 0.3392], ["N", 0.1667, 0.1667, 0.3392], ["N", 0.3333, 0.5, 0.3392], ["N", 0.5, 0.8333, 0.3392], ["N", 0.5, 0.3333, 0.3392], ["N", 0.6667, 0.6667, 0.3392], ["N", 0.8333, 1.0, 0.3392], ["N", 0.6667, 0.1667, 0.3392], ["N", 0.8333, 0.5, 0.3392], ["N", 0.0, 0.8333, 0.3392], ["N", 1.0, 0.3333, 0.3392], ["H", 0.3333, 1.0, 0.3189], ["H", 0.1667, 0.1667, 0.3189], ["H", 0.3333, 0.5, 0.3189], ["H", 0.5, 0.8333, 0.3189], ["H", 0.6667, 0.6667, 0.3189], ["H", 0.6667, 0.1667, 0.3189], ["H", 0.8333, 0.5, 0.3189], ["H", 0.0, 0.8333, 0.3189], ["H", 1.0, 0.3333, 0.3189], ["Ga", 0.9972, 0.4947, 0.9985], ["Ga", 0.1669, 0.8281, 0.0002], ["Ga", 0.0027, 0.9926, 0.9994], ["Ga", 0.1793, 0.34, 0.9968], ["Ga", 0.3324, 0.6653, 0.0015], ["Ga", 0.3267, 0.174, 0.9965], ["Ga", 0.4929, 0.4873, 0.9978], ["Ga", 0.6702, 0.8285, 0.9995], ["Ga", 0.4972, 0.0026, 0.0013], ["Ga", 0.6633, 0.3293, 0.0017], ["Ga", 0.8317, 0.6635, 0.0007], ["Ga", 0.8382, 0.1621, 0.9998], ["N", 0.1632, 0.6599, 0.0126], ["N", 0.3323, 0.0046, 0.0122], ["N", 0.1595, 0.1634, 0.0125], ["N", 0.3382, 0.5044, 0.0131], ["N", 0.501, 0.8352, 0.0135], ["N", 0.4963, 0.3269, 0.0135], ["N", 0.664, 0.6624, 0.0126], ["N", 0.8358, 0.9952, 0.012], ["N", 0.6711, 0.1641, 0.012], ["N", 0.8304, 0.4957, 0.0134], ["N", 0.9996, 0.8281, 0.0138], ["N", 0.0005, 0.3302, 0.012], ["Ga", 0.1658, 0.6656, 0.0515], ["Ga", 0.333, 0.0019, 0.051], ["Ga", 0.1662, 0.1667, 0.0508], ["Ga", 0.3342, 0.4999, 0.0514], ["Ga", 0.5006, 0.8335, 0.0519], ["Ga", 0.4983, 0.3322, 0.0515], ["Ga", 0.6658, 0.6656, 0.0511], ["Ga", 0.8342, 0.9991, 0.0512], ["Ga", 0.6678, 0.1664, 0.0515], ["Ga", 0.8333, 0.4999, 0.0517], ["Ga", 1.0, 0.8331, 0.0518], ["Ga", 0.001, 0.3334, 0.0508], ["N", 0.0, 0.5, 0.0645], ["N", 0.1667, 0.8333, 0.0645], ["N", 0.0, 0.0, 0.0645], ["N", 0.1667, 0.3333, 0.0645], ["N", 0.3333, 0.6667, 0.0645], ["N", 0.3333, 0.1667, 0.0645], ["N", 0.5, 0.5, 0.0645], ["N", 0.6667, 0.8333, 0.0645], ["N", 0.5, 0.0, 0.0645], ["N", 0.6667, 0.3333, 0.0645], ["N", 0.8333, 0.6667, 0.0645], ["N", 0.8333, 0.1667, 0.0645], ["Ga", 0.0, 0.5, 0.1035], ["Ga", 0.1667, 0.8333, 0.1035], ["Ga", 0.0, 0.0, 0.1035], ["Ga", 0.1667, 0.3333, 0.1035], ["Ga", 0.3333, 0.6667, 0.1035], ["Ga", 0.3333, 0.1667, 0.1035], ["Ga", 0.5, 0.5, 0.1035], ["Ga", 0.6667, 0.8333, 0.1035], ["Ga", 0.5, 0.0, 0.1035], ["Ga", 0.6667, 0.3333, 0.1035], ["Ga", 0.8333, 0.6667, 0.1035], ["Ga", 0.8333, 0.1667, 0.1035], ["N", 0.1667, 0.6667, 0.1162], ["N", 0.3333, 1.0, 0.1162], ["N", 0.1667, 0.1667, 0.1162], ["N", 0.3333, 0.5, 0.1162], ["N", 0.5, 0.8333, 0.1162], ["N", 0.5, 0.3333, 0.1162], ["N", 0.6667, 0.6667, 0.1162], ["N", 0.8333, 1.0, 0.1162], ["N", 0.6667, 0.1667, 0.1162], ["N", 0.8333, 0.5, 0.1162], ["N", 0.0, 0.8333, 0.1162], ["N", 1.0, 0.3333, 0.1162], ["Ga", 0.1667, 0.6667, 0.1552], ["Ga", 0.3333, 1.0, 0.1552], ["Ga", 0.1667, 0.1667, 0.1552], ["Ga", 0.3333, 0.5, 0.1552], ["Ga", 0.5, 0.8333, 0.1552], ["Ga", 0.5, 0.3333, 0.1552], ["Ga", 0.6667, 0.6667, 0.1552], ["Ga", 0.8333, 1.0, 0.1552], ["Ga", 0.6667, 0.1667, 0.1552], ["Ga", 0.8333, 0.5, 0.1552], ["Ga", 0.0, 0.8333, 0.1552], ["Ga", 1.0, 0.3333, 0.1552], ["N", 0.0, 0.5, 0.168], ["N", 0.1667, 0.8333, 0.168], ["N", 0.0, 0.0, 0.168], ["N", 0.1667, 0.3333, 0.168], ["N", 0.3333, 0.6667, 0.168], ["N", 0.3333, 0.1667, 0.168], ["N", 0.5, 0.5, 0.168], ["N", 0.6667, 0.8333, 0.168], ["N", 0.5, 0.0, 0.168], ["N", 0.6667, 0.3333, 0.168], ["N", 0.8333, 0.6667, 0.168], ["N", 0.8333, 0.1667, 0.168], ["Ga", 0.0, 0.5, 0.2069], ["Ga", 0.1667, 0.8333, 0.2069], ["Ga", 0.0, 0.0, 0.2069], ["Ga", 0.1667, 0.3333, 0.2069], ["Ga", 0.3333, 0.6667, 0.2069], ["Ga", 0.3333, 0.1667, 0.2069], ["Ga", 0.5, 0.5, 0.2069], ["Ga", 0.6667, 0.8333, 0.2069], ["Ga", 0.5, 0.0, 0.2069], ["Ga", 0.6667, 0.3333, 0.2069], ["Ga", 0.8333, 0.6667, 0.2069], ["Ga", 0.8333, 0.1667, 0.2069], ["N", 0.1667, 0.6667, 0.2197], ["N", 0.3333, 1.0, 0.2197], ["N", 0.1667, 0.1667, 0.2197], ["N", 0.3333, 0.5, 0.2197], ["N", 0.5, 0.8333, 0.2197], ["N", 0.5, 0.3333, 0.2197], ["N", 0.6667, 0.6667, 0.2197], ["N", 0.8333, 1.0, 0.2197], ["N", 0.6667, 0.1667, 0.2197], ["N", 0.8333, 0.5, 0.2197], ["N", 0.0, 0.8333, 0.2197], ["N", 1.0, 0.3333, 0.2197], ["H", 0.3333, 1.0, 0.24], ["H", 0.1667, 0.1667, 0.24], ["H", 0.3333, 0.5, 0.24], ["H", 0.5, 0.8333, 0.24], ["H", 0.6667, 0.6667, 0.24], ["H", 0.6667, 0.1667, 0.24], ["H", 0.8333, 0.5, 0.24], ["H", 0.0, 0.8333, 0.24], ["H", 1.0, 0.3333, 0.24], ["O", 0.2879, 0.1072, 0.9577], ["O", 0.3632, 0.6517, 0.8333], ["O", 0.4463, 0.4742, 0.7019], ["O", 0.8651, 0.824, 0.6375], ["P", 0.7297, 0.7693, 0.6566], ["O", 0.4999, 0.8104, 0.6156], ["Al", 0.8231, 0.5815, 0.6747], ["O", 0.5512, 0.5901, 0.7478], ["N", 0.7131, 0.8858, 0.6694], ["O", 0.9824, 0.6496, 0.9232], ["P", 0.4366, 0.5283, 0.7275], ["O", 0.6889, 0.0227, 0.7834], ["O", 0.3084, 0.5066, 0.6353], ["O", 0.6343, 0.321, 0.5944], ["O", 0.7492, 0.2808, 0.8825], ["O", 0.177, 0.5934, 0.9277], ["O", 0.6113, 0.6831, 0.635], ["O", 0.8666, 0.6836, 0.9642], ["O", 0.2255, 0.1785, 0.9089], ["Al", 0.7171, 0.6759, 0.7621], ["O", 0.5958, 0.5134, 0.9662], ["O", 0.4853, 0.3404, 0.9289], ["N", 0.8602, 0.3383, 0.6449], ["N", 0.9409, 0.9361, 0.6941], ["N", 0.175, 0.8343, 0.9638], ["O", 0.4155, 0.9607, 0.6529], ["O", 0.3765, 0.7102, 0.9643], ["O", 0.7843, 0.9617, 0.8232], ["P", 0.8965, 0.1879, 0.9334], ["N", 0.3046, 0.5326, 0.7364], ["P", 0.9407, 0.8261, 0.7134], ["O", 0.1421, 0.9192, 0.9221], ["Al", 0.5399, 0.9686, 0.6308], ["N", 0.2292, 0.3494, 0.5917], ["O", 0.5705, 0.972, 0.831], ["P", 0.9599, 0.3816, 0.7575], ["O", 0.087, 0.8977, 0.7279], ["O", 0.7979, 0.1914, 0.8275], ["O", 0.4703, 0.8075, 0.876], ["O", 0.1441, 0.4467, 0.9685], ["N", 0.2773, 0.509, 0.7902], ["P", 0.7938, 0.9582, 0.7917], ["O", 0.2513, 0.5928, 0.5915], ["O", 0.5309, 0.2077, 0.6372], ["O", 0.6989, 0.5127, 0.7776], ["O", 0.278, 0.077, 0.651], ["O", 0.5215, 0.0535, 0.5994], ["P", 0.095, 0.2251, 0.6075], ["N", 0.0932, 0.4718, 0.8303], ["P", 0.2647, 0.5733, 0.7636], ["P", 0.7682, 0.1527, 0.7195], ["P", 0.9387, 0.7422, 0.6249], ["O", 0.8792, 0.6938, 0.5967], ["O", 0.6453, 0.2458, 0.784], ["Al", 0.3097, 0.2709, 0.9398], ["O", 0.2514, 0.8017, 0.7192], ["N", 0.7482, 0.0461, 0.8707], ["P", 0.7524, 0.4132, 0.7827], ["N", 0.742, 0.2241, 0.6928], ["P", 0.8435, 0.0016, 0.6879], ["O", 0.9841, 0.1357, 0.9188], ["P", 0.7232, 0.0458, 0.8404], ["P", 0.5728, 0.7278, 0.6086], ["P", 0.2376, 0.54, 0.819], ["P", 0.4166, 0.0977, 0.6601], ["P", 0.7046, 0.1359, 0.8892], ["O", 0.3153, 0.8331, 0.811], ["N", 0.6551, 0.8398, 0.9614], ["Al", 0.926, 0.3523, 0.8176], ["O", 0.7128, 0.8016, 0.784], ["P", 0.1318, 0.779, 0.7359], ["O", 0.9748, 0.3498, 0.9288], ["P", 0.4141, 0.8964, 0.8883], ["P", 0.1383, 0.2468, 0.903], ["P", 0.6224, 0.1013, 0.7699], ["P", 0.14, 0.4526, 0.9379], ["P", 0.907, 0.334, 0.6156], ["O", 0.1276, 0.9704, 0.5833], ["N", 0.9136, 0.1502, 0.6723], ["O", 0.2085, 0.871, 0.7691], ["O", 0.0343, 0.9777, 0.9631], ["O", 0.1182, 0.1336, 0.6259], ["O", 0.6983, 0.4086, 0.6755], ["O", 0.1062, 0.2735, 0.8762], ["O", 0.6892, 0.0854, 0.6464], ["N", 0.4736, 0.5834, 0.593], ["O", 0.7525, 0.1233, 0.9196], ["O", 0.9656, 0.4699, 0.5993], ["Al", 0.1976, 0.0319, 0.618], ["O", 0.9289, 0.4949, 0.9639], ["O", 0.8345, 0.4443, 0.8083], ["O", 0.3213, 0.3324, 0.9739], ["N", 0.7824, 0.0217, 0.7162], ["O", 0.9914, 0.1333, 0.5856], ["O", 0.9314, 0.2967, 0.7321], ["O", 0.0328, 0.3037, 0.6221], ["O", 0.703, 0.8235, 0.5925], ["O", 0.1015, 0.5232, 0.7569], ["O", 0.5095, 0.9749, 0.9635], ["O", 0.614, 0.2935, 0.9656], ["P", 0.1535, 0.9565, 0.9514], ["O", 0.6328, 0.3485, 0.7234], ["P", 0.8088, 0.2011, 0.663], ["O", 0.8522, 0.4372, 0.758], ["P", 0.6025, 0.4038, 0.9488], ["N", 0.2152, 0.3735, 0.9255], ["O", 0.3409, 0.7413, 0.7663], ["O", 0.8111, 0.2139, 0.5964], ["O", 0.3357, 0.8453, 0.914], ["O", 0.0931, 0.8454, 0.6261], ["P", 0.5185, 0.8421, 0.9616], ["Al", 0.1675, 0.7604, 0.9295], ["Al", 0.4093, 0.8307, 0.8426], ["O", 0.4621, 0.0046, 0.775], ["O", 0.8999, 0.6179, 0.6428], ["O", 0.5395, 0.0489, 0.8949], ["O", 0.8304, 0.7605, 0.7362], ["O", 0.9378, 0.6991, 0.6988], ["N", 0.3623, 0.1627, 0.5979], ["N", 0.4777, 0.1709, 0.6868], ["P", 0.8886, 0.5839, 0.9467], ["O", 0.9462, 0.3066, 0.7831], ["O", 0.3313, 0.9049, 0.8642], ["P", 0.3255, 0.8606, 0.7819], ["O", 0.8758, 0.1554, 0.9626], ["P", 0.6255, 0.2927, 0.6964], ["N", 0.6575, 0.1346, 0.7408], ["P", 0.3095, 0.5067, 0.6063], ["P", 0.5097, 0.1936, 0.6067], ["O", 0.7428, 0.4818, 0.9324], ["O", 0.713, 0.6524, 0.6741], ["O", 0.9309, 0.0429, 0.7799]]}, "structure_after_r2scan": {"lattice_angstrom": [[9.567, 5.524, 0.0], [-9.567, 5.524, 0.0], [0.0, 0.0, 50.202]], "sites_fractional": [["Ga", 1.0, 0.497, 0.5625], ["Ga", 0.1596, 0.85, 0.5587], ["Ga", 0.0129, 0.004, 0.5598], ["Ga", 0.1754, 0.3344, 0.5555], ["Ga", 0.3237, 0.6618, 0.5583], ["Ga", 0.3326, 0.1652, 0.5612], ["Ga", 0.4981, 0.5076, 0.5584], ["Ga", 0.6749, 0.834, 0.5565], ["Ga", 0.5041, 0.0029, 0.5585], ["Ga", 0.6655, 0.3333, 0.5578], ["Ga", 0.8386, 0.6685, 0.5591], ["Ga", 0.8413, 0.1677, 0.5606], ["N", 0.1591, 0.6736, 0.5486], ["N", 0.3391, 0.0016, 0.5461], ["N", 0.1748, 0.1677, 0.5444], ["N", 0.3351, 0.5056, 0.5434], ["N", 0.4997, 0.8315, 0.5484], ["N", 0.4991, 0.3383, 0.5471], ["N", 0.6708, 0.6645, 0.5458], ["N", 0.8361, 0.0016, 0.5459], ["N", 0.6705, 0.1671, 0.5463], ["N", 0.8354, 0.4989, 0.5478], ["N", 0.9902, 0.8301, 0.5437], ["N", 0.0045, 0.3367, 0.547], ["Ga", 0.1641, 0.6675, 0.5084], ["Ga", 0.334, 0.0007, 0.5074], ["Ga", 0.1679, 0.1659, 0.5067], ["Ga", 0.3338, 0.5005, 0.5059], ["Ga", 0.4995, 0.8331, 0.5076], ["Ga", 0.4985, 0.3335, 0.5079], ["Ga", 0.6677, 0.6655, 0.507], ["Ga", 0.835, 0.0014, 0.5074], ["Ga", 0.6676, 0.1666, 0.5074], ["Ga", 0.8343, 0.5004, 0.508], ["Ga", 0.9983, 0.8332, 0.5062], ["Ga", 1.0, 0.3339, 0.5077], ["N", 0.0, 0.5, 0.4944], ["N", 0.1667, 0.8333, 0.4944], ["N", 0.0, 0.0, 0.4944], ["N", 0.1667, 0.3333, 0.4944], ["N", 0.3333, 0.6667, 0.4944], ["N", 0.3333, 0.1667, 0.4944], ["N", 0.5, 0.5, 0.4944], ["N", 0.6667, 0.8333, 0.4944], ["N", 0.5, 0.0, 0.4944], ["N", 0.6667, 0.3333, 0.4944], ["N", 0.8333, 0.6667, 0.4944], ["N", 0.8333, 0.1667, 0.4944], ["Ga", 0.0, 0.5, 0.4554], ["Ga", 0.1667, 0.8333, 0.4554], ["Ga", 0.0, 0.0, 0.4554], ["Ga", 0.1667, 0.3333, 0.4554], ["Ga", 0.3333, 0.6667, 0.4554], ["Ga", 0.3333, 0.1667, 0.4554], ["Ga", 0.5, 0.5, 0.4554], ["Ga", 0.6667, 0.8333, 0.4554], ["Ga", 0.5, 0.0, 0.4554], ["Ga", 0.6667, 0.3333, 0.4554], ["Ga", 0.8333, 0.6667, 0.4554], ["Ga", 0.8333, 0.1667, 0.4554], ["N", 0.1667, 0.6667, 0.4427], ["N", 0.3333, 1.0, 0.4427], ["N", 0.1667, 0.1667, 0.4427], ["N", 0.3333, 0.5, 0.4427], ["N", 0.5, 0.8333, 0.4427], ["N", 0.5, 0.3333, 0.4427], ["N", 0.6667, 0.6667, 0.4427], ["N", 0.8333, 1.0, 0.4427], ["N", 0.6667, 0.1667, 0.4427], ["N", 0.8333, 0.5, 0.4427], ["N", 0.0, 0.8333, 0.4427], ["N", 1.0, 0.3333, 0.4427], ["Ga", 0.1667, 0.6667, 0.4037], ["Ga", 0.3333, 1.0, 0.4037], ["Ga", 0.1667, 0.1667, 0.4037], ["Ga", 0.3333, 0.5, 0.4037], ["Ga", 0.5, 0.8333, 0.4037], ["Ga", 0.5, 0.3333, 0.4037], ["Ga", 0.6667, 0.6667, 0.4037], ["Ga", 0.8333, 1.0, 0.4037], ["Ga", 0.6667, 0.1667, 0.4037], ["Ga", 0.8333, 0.5, 0.4037], ["Ga", 0.0, 0.8333, 0.4037], ["Ga", 1.0, 0.3333, 0.4037], ["N", 0.0, 0.5, 0.3909], ["N", 0.1667, 0.8333, 0.3909], ["N", 0.0, 0.0, 0.3909], ["N", 0.1667, 0.3333, 0.3909], ["N", 0.3333, 0.6667, 0.3909], ["N", 0.3333, 0.1667, 0.3909], ["N", 0.5, 0.5, 0.3909], ["N", 0.6667, 0.8333, 0.3909], ["N", 0.5, 0.0, 0.3909], ["N", 0.6667, 0.3333, 0.3909], ["N", 0.8333, 0.6667, 0.3909], ["N", 0.8333, 0.1667, 0.3909], ["Ga", 0.0, 0.5, 0.352], ["Ga", 0.1667, 0.8333, 0.352], ["Ga", 0.0, 0.0, 0.352], ["Ga", 0.1667, 0.3333, 0.352], ["Ga", 0.3333, 0.6667, 0.352], ["Ga", 0.3333, 0.1667, 0.352], ["Ga", 0.5, 0.5, 0.352], ["Ga", 0.6667, 0.8333, 0.352], ["Ga", 0.5, 0.0, 0.352], ["Ga", 0.6667, 0.3333, 0.352], ["Ga", 0.8333, 0.6667, 0.352], ["Ga", 0.8333, 0.1667, 0.352], ["N", 0.1667, 0.6667, 0.3392], ["N", 0.3333, 1.0, 0.3392], ["N", 0.1667, 0.1667, 0.3392], ["N", 0.3333, 0.5, 0.3392], ["N", 0.5, 0.8333, 0.3392], ["N", 0.5, 0.3333, 0.3392], ["N", 0.6667, 0.6667, 0.3392], ["N", 0.8333, 1.0, 0.3392], ["N", 0.6667, 0.1667, 0.3392], ["N", 0.8333, 0.5, 0.3392], ["N", 0.0, 0.8333, 0.3392], ["N", 1.0, 0.3333, 0.3392], ["H", 0.3333, 1.0, 0.3189], ["H", 0.1667, 0.1667, 0.3189], ["H", 0.3333, 0.5, 0.3189], ["H", 0.5, 0.8333, 0.3189], ["H", 0.6667, 0.6667, 0.3189], ["H", 0.6667, 0.1667, 0.3189], ["H", 0.8333, 0.5, 0.3189], ["H", 0.0, 0.8333, 0.3189], ["H", 1.0, 0.3333, 0.3189], ["Ga", 0.9972, 0.4959, 0.9988], ["Ga", 0.167, 0.8304, 0.0007], ["Ga", 0.0032, 0.9954, 0.0002], ["Ga", 0.1797, 0.3424, 0.9969], ["Ga", 0.3329, 0.6664, 0.0019], ["Ga", 0.327, 0.1768, 0.997], ["Ga", 0.4948, 0.49, 0.9985], ["Ga", 0.6704, 0.8309, 0.0002], ["Ga", 0.498, 0.0033, 0.0017], ["Ga", 0.6632, 0.3303, 0.002], ["Ga", 0.8322, 0.6649, 0.001], ["Ga", 0.8388, 0.1648, 0.9996], ["N", 0.1639, 0.662, 0.0124], ["N", 0.3329, 0.0061, 0.0121], ["N", 0.1604, 0.1656, 0.0127], ["N", 0.3387, 0.5057, 0.0132], ["N", 0.501, 0.8362, 0.0137], ["N", 0.4968, 0.3284, 0.0137], ["N", 0.6652, 0.6644, 0.0127], ["N", 0.8366, 0.9982, 0.012], ["N", 0.6712, 0.1653, 0.012], ["N", 0.8307, 0.497, 0.0133], ["N", 0.0, 0.8299, 0.0138], ["N", 0.0012, 0.3319, 0.0119], ["Ga", 0.1657, 0.6657, 0.0516], ["Ga", 0.333, 0.002, 0.0512], ["Ga", 0.1663, 0.167, 0.0511], ["Ga", 0.3341, 0.5, 0.0516], ["Ga", 0.5004, 0.8336, 0.0522], ["Ga", 0.4984, 0.3325, 0.0518], ["Ga", 0.666, 0.6659, 0.0514], ["Ga", 0.8343, 0.9998, 0.0514], ["Ga", 0.6679, 0.1667, 0.0516], ["Ga", 0.8333, 0.5001, 0.0518], ["Ga", 0.9999, 0.8332, 0.052], ["Ga", 0.001, 0.3334, 0.0508], ["N", 0.0, 0.5, 0.0645], ["N", 0.1667, 0.8333, 0.0645], ["N", 0.0, 0.0, 0.0645], ["N", 0.1667, 0.3333, 0.0645], ["N", 0.3333, 0.6667, 0.0645], ["N", 0.3333, 0.1667, 0.0645], ["N", 0.5, 0.5, 0.0645], ["N", 0.6667, 0.8333, 0.0645], ["N", 0.5, 0.0, 0.0645], ["N", 0.6667, 0.3333, 0.0645], ["N", 0.8333, 0.6667, 0.0645], ["N", 0.8333, 0.1667, 0.0645], ["Ga", 0.0, 0.5, 0.1035], ["Ga", 0.1667, 0.8333, 0.1035], ["Ga", 0.0, 0.0, 0.1035], ["Ga", 0.1667, 0.3333, 0.1035], ["Ga", 0.3333, 0.6667, 0.1035], ["Ga", 0.3333, 0.1667, 0.1035], ["Ga", 0.5, 0.5, 0.1035], ["Ga", 0.6667, 0.8333, 0.1035], ["Ga", 0.5, 0.0, 0.1035], ["Ga", 0.6667, 0.3333, 0.1035], ["Ga", 0.8333, 0.6667, 0.1035], ["Ga", 0.8333, 0.1667, 0.1035], ["N", 0.1667, 0.6667, 0.1162], ["N", 0.3333, 1.0, 0.1162], ["N", 0.1667, 0.1667, 0.1162], ["N", 0.3333, 0.5, 0.1162], ["N", 0.5, 0.8333, 0.1162], ["N", 0.5, 0.3333, 0.1162], ["N", 0.6667, 0.6667, 0.1162], ["N", 0.8333, 1.0, 0.1162], ["N", 0.6667, 0.1667, 0.1162], ["N", 0.8333, 0.5, 0.1162], ["N", 0.0, 0.8333, 0.1162], ["N", 1.0, 0.3333, 0.1162], ["Ga", 0.1667, 0.6667, 0.1552], ["Ga", 0.3333, 1.0, 0.1552], ["Ga", 0.1667, 0.1667, 0.1552], ["Ga", 0.3333, 0.5, 0.1552], ["Ga", 0.5, 0.8333, 0.1552], ["Ga", 0.5, 0.3333, 0.1552], ["Ga", 0.6667, 0.6667, 0.1552], ["Ga", 0.8333, 1.0, 0.1552], ["Ga", 0.6667, 0.1667, 0.1552], ["Ga", 0.8333, 0.5, 0.1552], ["Ga", 0.0, 0.8333, 0.1552], ["Ga", 1.0, 0.3333, 0.1552], ["N", 0.0, 0.5, 0.168], ["N", 0.1667, 0.8333, 0.168], ["N", 0.0, 0.0, 0.168], ["N", 0.1667, 0.3333, 0.168], ["N", 0.3333, 0.6667, 0.168], ["N", 0.3333, 0.1667, 0.168], ["N", 0.5, 0.5, 0.168], ["N", 0.6667, 0.8333, 0.168], ["N", 0.5, 0.0, 0.168], ["N", 0.6667, 0.3333, 0.168], ["N", 0.8333, 0.6667, 0.168], ["N", 0.8333, 0.1667, 0.168], ["Ga", 0.0, 0.5, 0.2069], ["Ga", 0.1667, 0.8333, 0.2069], ["Ga", 0.0, 0.0, 0.2069], ["Ga", 0.1667, 0.3333, 0.2069], ["Ga", 0.3333, 0.6667, 0.2069], ["Ga", 0.3333, 0.1667, 0.2069], ["Ga", 0.5, 0.5, 0.2069], ["Ga", 0.6667, 0.8333, 0.2069], ["Ga", 0.5, 0.0, 0.2069], ["Ga", 0.6667, 0.3333, 0.2069], ["Ga", 0.8333, 0.6667, 0.2069], ["Ga", 0.8333, 0.1667, 0.2069], ["N", 0.1667, 0.6667, 0.2197], ["N", 0.3333, 1.0, 0.2197], ["N", 0.1667, 0.1667, 0.2197], ["N", 0.3333, 0.5, 0.2197], ["N", 0.5, 0.8333, 0.2197], ["N", 0.5, 0.3333, 0.2197], ["N", 0.6667, 0.6667, 0.2197], ["N", 0.8333, 1.0, 0.2197], ["N", 0.6667, 0.1667, 0.2197], ["N", 0.8333, 0.5, 0.2197], ["N", 0.0, 0.8333, 0.2197], ["N", 1.0, 0.3333, 0.2197], ["H", 0.3333, 1.0, 0.24], ["H", 0.1667, 0.1667, 0.24], ["H", 0.3333, 0.5, 0.24], ["H", 0.5, 0.8333, 0.24], ["H", 0.6667, 0.6667, 0.24], ["H", 0.6667, 0.1667, 0.24], ["H", 0.8333, 0.5, 0.24], ["H", 0.0, 0.8333, 0.24], ["H", 1.0, 0.3333, 0.24], ["O", 0.2891, 0.1087, 0.9574], ["O", 0.3405, 0.6283, 0.8379], ["O", 0.4303, 0.4256, 0.7025], ["O", 0.8659, 0.8048, 0.6379], ["P", 0.7321, 0.7467, 0.6568], ["O", 0.5, 0.7991, 0.6155], ["Al", 0.8267, 0.5567, 0.6733], ["O", 0.5889, 0.5993, 0.7386], ["N", 0.7226, 0.8596, 0.6733], ["O", 0.983, 0.652, 0.9231], ["P", 0.4477, 0.4985, 0.7273], ["O", 0.6892, 0.9937, 0.7829], ["O", 0.3089, 0.5011, 0.6356], ["O", 0.6381, 0.3126, 0.5948], ["O", 0.7564, 0.2705, 0.8765], ["O", 0.1806, 0.5996, 0.9278], ["O", 0.6102, 0.6751, 0.6359], ["O", 0.87, 0.6867, 0.9644], ["O", 0.2242, 0.1794, 0.9098], ["Al", 0.7332, 0.6594, 0.7598], ["O", 0.5968, 0.5166, 0.9665], ["O", 0.4865, 0.3455, 0.929], ["N", 0.8554, 0.3092, 0.6454], ["N", 0.9574, 0.912, 0.6953], ["N", 0.1754, 0.8384, 0.9637], ["O", 0.4165, 0.9449, 0.6522], ["O", 0.3804, 0.7084, 0.9644], ["O", 0.7752, 0.9283, 0.8233], ["P", 0.8946, 0.1941, 0.9325], ["N", 0.325, 0.4821, 0.7445], ["P", 0.9622, 0.7985, 0.7128], ["O", 0.1349, 0.9192, 0.9223], ["Al", 0.5396, 0.9581, 0.6292], ["N", 0.2315, 0.3421, 0.5922], ["O", 0.562, 0.9398, 0.83], ["P", 0.9693, 0.3649, 0.7581], ["O", 0.1223, 0.874, 0.7224], ["O", 0.7878, 0.1587, 0.825], ["O", 0.4624, 0.7998, 0.8774], ["O", 0.144, 0.4492, 0.9681], ["N", 0.2648, 0.4833, 0.7955], ["P", 0.7963, 0.9321, 0.7918], ["O", 0.2533, 0.5859, 0.5919], ["O", 0.5358, 0.1923, 0.6372], ["O", 0.6963, 0.4873, 0.7747], ["O", 0.2824, 0.0659, 0.6515], ["O", 0.5227, 0.0443, 0.599], ["P", 0.0993, 0.2148, 0.6077], ["N", 0.0713, 0.4491, 0.8339], ["P", 0.2721, 0.5393, 0.7671], ["P", 0.7826, 0.1328, 0.7196], ["P", 0.9441, 0.728, 0.6245], ["O", 0.886, 0.6824, 0.5965], ["O", 0.6468, 0.2208, 0.7815], ["Al", 0.3114, 0.2768, 0.9399], ["O", 0.3572, 0.8779, 0.7195], ["N", 0.7424, 0.0256, 0.8697], ["P", 0.7511, 0.3896, 0.7809], ["N", 0.7492, 0.1957, 0.6928], ["P", 0.8586, 0.9772, 0.6893], ["O", 0.9852, 0.1401, 0.9196], ["P", 0.7152, 0.0167, 0.8391], ["P", 0.5748, 0.7185, 0.6087], ["P", 0.2171, 0.5161, 0.8231], ["P", 0.4207, 0.0831, 0.6596], ["P", 0.7069, 0.1284, 0.886], ["O", 0.308, 0.8052, 0.8092], ["N", 0.6594, 0.8474, 0.9621], ["Al", 0.9118, 0.3273, 0.8187], ["O", 0.7214, 0.7779, 0.7826], ["P", 0.2107, 0.7973, 0.7285], ["O", 0.9766, 0.3563, 0.9279], ["P", 0.4126, 0.8975, 0.8874], ["P", 0.1383, 0.2483, 0.9033], ["P", 0.6266, 0.0744, 0.7688], ["P", 0.1407, 0.457, 0.9377], ["P", 0.9063, 0.3151, 0.6157], ["O", 0.1276, 0.9609, 0.5842], ["N", 0.9183, 0.1193, 0.6712], ["O", 0.2146, 0.8269, 0.7644], ["O", 0.0355, 0.9813, 0.9637], ["O", 0.1257, 0.1279, 0.6269], ["O", 0.7055, 0.3848, 0.6764], ["O", 0.1059, 0.2707, 0.8762], ["O", 0.6911, 0.0501, 0.6468], ["N", 0.4759, 0.5733, 0.5937], ["O", 0.7549, 0.1296, 0.9171], ["O", 0.9611, 0.4518, 0.6], ["Al", 0.1999, 0.0225, 0.6181], ["O", 0.9316, 0.4986, 0.9638], ["O", 0.8217, 0.4173, 0.8076], ["O", 0.3199, 0.3328, 0.9739], ["N", 0.816, 0.0133, 0.7177], ["O", 0.9945, 0.1215, 0.5865], ["O", 0.9373, 0.2777, 0.7329], ["O", 0.0349, 0.2913, 0.6226], ["O", 0.7065, 0.8144, 0.5931], ["O", 0.1163, 0.5025, 0.7563], ["O", 0.5035, 0.9716, 0.9635], ["O", 0.615, 0.2976, 0.9656], ["P", 0.1536, 0.963, 0.9511], ["O", 0.6414, 0.3202, 0.724], ["P", 0.8095, 0.1711, 0.6624], ["O", 0.8651, 0.4246, 0.7582], ["P", 0.6034, 0.4079, 0.9489], ["N", 0.2162, 0.3778, 0.9252], ["O", 0.3568, 0.7101, 0.7667], ["O", 0.8102, 0.1945, 0.5968], ["O", 0.3337, 0.857, 0.9132], ["O", 0.0967, 0.8352, 0.6271], ["P", 0.5192, 0.8428, 0.9614], ["Al", 0.1672, 0.763, 0.9286], ["Al", 0.3999, 0.8108, 0.8431], ["O", 0.4654, 0.9764, 0.7745], ["O", 0.9064, 0.6019, 0.6421], ["O", 0.5419, 0.0494, 0.8927], ["O", 0.8769, 0.7479, 0.7392], ["O", 0.9418, 0.6655, 0.6985], ["N", 0.3649, 0.156, 0.5985], ["N", 0.4832, 0.1492, 0.687], ["P", 0.8896, 0.5861, 0.9466], ["O", 0.9518, 0.2922, 0.7841], ["O", 0.3303, 0.901, 0.8627], ["P", 0.333, 0.8284, 0.7802], ["O", 0.8661, 0.1615, 0.9616], ["P", 0.6326, 0.2672, 0.6967], ["N", 0.6637, 0.1036, 0.7398], ["P", 0.3106, 0.4997, 0.6066], ["P", 0.5123, 0.1846, 0.6065], ["O", 0.7436, 0.4855, 0.9325], ["O", 0.7142, 0.6249, 0.673], ["O", 0.9372, 0.024, 0.7824]]}, "definitions": "The barrier for holes is the channel's valence edge less the insulator's, and that for electrons is the insulator's conduction edge less the channel's. By our own rule, the glass's valence edge passes over one filled level for every 20 anions, which in oxides usually puts it 0.2 to 0.7 eV under the highest, and with nitrogen can put it further. Its conduction edge passes over up to as many empty levels that are spread over fewer than ten atoms.", "notes_on_the_results": {"why_null": "Most of this design's stacks have no gap, so charge can cross their interfaces and pin the line-up. The mean barriers are left null, as are those of each stack with no gap."}, "run_times": ["r²SCAN and HSE06 on the channel's crystal (4 atoms): 11 s on 16 vCPUs (Intel Xeon).", "melt, quench and vibrations of the glass with PET-MAD, 6 runs (108 atoms): 1,962 to 2,296 s each on 4 vCPUs (AMD EPYC).", "r²SCAN relaxation of the glass in the DFT code, 6 runs (108 atoms): 320 to 1,311 s each on 16 vCPUs (AMD EPYC, Intel Xeon).", "levels of the glass in the DFT code, once with HSE06 and twice with dielectric-dependent PBE0, 6 runs (108 atoms): 285 to 756 s each on 16 vCPUs (Intel Xeon).", "melt and quench of the insulator on the channel with PET-MAD, 10 runs (300 atoms): 749 to 3,875 s each on 16 vCPUs (AMD EPYC, Intel Xeon).", "r²SCAN relaxation of the stack in the DFT code, 10 runs (390 atoms): 839 to 1,822 s each on 16 vCPUs (Intel Xeon)."]}